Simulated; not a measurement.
{"formula": "C14H15Br2NO", "space_group": "P-1", "property": "electric field gradients and quadrupole couplings", "method": {"name": "r²SCAN+rVV10", "program": "dft", "known_error": "In our tests on 74 crystals, 83 quadrupole couplings of various elements lay typically 10% from the measured ones, and within 25% four times in five, though small ones can be far off."}, "notes": ["The gradients are for atoms at rest. Vzz is the tensor's principal value of largest size. A coupling is the size of eQVzz/h, for the isotope's tabulated quadrupole moment Q (Stone, IAEA, INDC(NDS)-0833, 2021). A site's number counts its element's sites in the structure's order.", "Our tests had no ²H, and no ¹⁴N in a molecule. Where water or a CH₃, NH₃ or NH₄ group turns, a measured coupling is an average, and can be far smaller.", "The remaining notes are on the crystal's structure and ground state.", "In a crystal of molecules, the gap in r²SCAN+rVV10 was typically 35 to 45% narrower than by G₀W₀ in our tests."], "caution": "Some of these results are doubtful; see the notes after them.", "values": {"sites": {"C1": {"Vzz_1e21_V_per_m2": 1.31, "asymmetry": 0.79}, "C2": {"Vzz_1e21_V_per_m2": 1.86, "asymmetry": 0.2}, "C3": {"Vzz_1e21_V_per_m2": 2.3, "asymmetry": 0.53}, "C4": {"Vzz_1e21_V_per_m2": -3.56, "asymmetry": 0.68}, "C5": {"Vzz_1e21_V_per_m2": 3.19, "asymmetry": 0.34}, "C6": {"Vzz_1e21_V_per_m2": 2.03, "asymmetry": 0.3}, "C7": {"Vzz_1e21_V_per_m2": -3.28, "asymmetry": 0.81}, "C8": {"Vzz_1e21_V_per_m2": -0.58, "asymmetry": 0.88}, "C9": {"Vzz_1e21_V_per_m2": 0.7, "asymmetry": 0.54}, "C10": {"Vzz_1e21_V_per_m2": 2.74, "asymmetry": 0.17}, "C11": {"Vzz_1e21_V_per_m2": 2.23, "asymmetry": 0.13}, "C12": {"Vzz_1e21_V_per_m2": 3.49, "asymmetry": 0.56}, "C13": {"Vzz_1e21_V_per_m2": 0.86, "asymmetry": 0.9}, "C14": {"Vzz_1e21_V_per_m2": -0.93, "asymmetry": 0.9}, "H1": {"Vzz_1e21_V_per_m2": 2.78, "asymmetry": 0.03, "isotope": "2H", "quadrupole_coupling_size_MHz": 0.192, "highest_NQR_line_MHz": 0.146}, "H2": {"Vzz_1e21_V_per_m2": 2.64, "asymmetry": 0.06, "isotope": "2H", "quadrupole_coupling_size_MHz": 0.182, "highest_NQR_line_MHz": 0.14}, "H3": {"Vzz_1e21_V_per_m2": 2.74, "asymmetry": 0.03, "isotope": "2H", "quadrupole_coupling_size_MHz": 0.19, "highest_NQR_line_MHz": 0.143}, "H4": {"Vzz_1e21_V_per_m2": 2.68, "asymmetry": 0.02, "isotope": "2H", "quadrupole_coupling_size_MHz": 0.185, "highest_NQR_line_MHz": 0.14}, "H5": {"Vzz_1e21_V_per_m2": 2.75, "asymmetry": 0.04, "isotope": "2H", "quadrupole_coupling_size_MHz": 0.19, "highest_NQR_line_MHz": 0.144}, "H6": {"Vzz_1e21_V_per_m2": 2.77, "asymmetry": 0.04, "isotope": "2H", "quadrupole_coupling_size_MHz": 0.191, "highest_NQR_line_MHz": 0.145}, "H7": {"Vzz_1e21_V_per_m2": 2.63, "asymmetry": 0.05, "isotope": "2H", "quadrupole_coupling_size_MHz": 0.182, "highest_NQR_line_MHz": 0.139}, "H8": {"Vzz_1e21_V_per_m2": 2.65, "asymmetry": 0.05, "isotope": "2H", "quadrupole_coupling_size_MHz": 0.183, "highest_NQR_line_MHz": 0.139}, "H9": {"Vzz_1e21_V_per_m2": 2.89, "asymmetry": 0.09, "isotope": "2H", "quadrupole_coupling_size_MHz": 0.199, "highest_NQR_line_MHz": 0.154}, "H10": {"Vzz_1e21_V_per_m2": 2.75, "asymmetry": 0.04, "isotope": "2H", "quadrupole_coupling_size_MHz": 0.19, "highest_NQR_line_MHz": 0.144}, "H11": {"Vzz_1e21_V_per_m2": 2.73, "asymmetry": 0.03, "isotope": "2H", "quadrupole_coupling_size_MHz": 0.189, "highest_NQR_line_MHz": 0.143}, "H12": {"Vzz_1e21_V_per_m2": 2.85, "asymmetry": 0.09, "isotope": "2H", "quadrupole_coupling_size_MHz": 0.197, "highest_NQR_line_MHz": 0.152}, "H13": {"Vzz_1e21_V_per_m2": 2.72, "asymmetry": 0.02, "isotope": "2H", "quadrupole_coupling_size_MHz": 0.188, "highest_NQR_line_MHz": 0.142}, "H14": {"Vzz_1e21_V_per_m2": 2.71, "asymmetry": 0.04, "isotope": "2H", "quadrupole_coupling_size_MHz": 0.187, "highest_NQR_line_MHz": 0.142}, "H15": {"Vzz_1e21_V_per_m2": 2.87, "asymmetry": 0.02, "isotope": "2H", "quadrupole_coupling_size_MHz": 0.198, "highest_NQR_line_MHz": 0.15}, "O": {"Vzz_1e21_V_per_m2": -14.3, "asymmetry": 0.27, "isotope": "17O", "quadrupole_coupling_size_MHz": 8.88, "highest_NQR_line_MHz": 2.63}, "N": {"Vzz_1e21_V_per_m2": -8.51, "asymmetry": 0.14, "isotope": "14N", "quadrupole_coupling_size_MHz": 4.21, "highest_NQR_line_MHz": 3.3}, "Br1": {"Vzz_1e21_V_per_m2": 73.8, "asymmetry": 0.06, "Vzz_axis": "towards a neighbouring C", "isotope": "79Br", "quadrupole_coupling_size_MHz": 551, "highest_NQR_line_MHz": 276}, "Br2": {"Vzz_1e21_V_per_m2": 74.1, "asymmetry": 0.08, "Vzz_axis": "towards a neighbouring C", "isotope": "79Br", "quadrupole_coupling_size_MHz": 553, "highest_NQR_line_MHz": 277}}}, "structure": {"cell": {"a": 5.501, "b": 8.421, "c": 14.466, "alpha": 89.22, "beta": 85.65, "gamma": 74.1}, "sites": [["C", "2i", 0.0116, 0.4674, 0.3424], ["C", "2i", 0.0125, 0.3077, 0.7816], ["C", "2i", 0.0391, 0.6428, 0.3184], ["C", "2i", 0.0611, 0.2327, 0.9699], ["C", "2i", 0.1156, 0.0859, 0.5912], ["C", "2i", 0.1626, 0.6614, 0.0559], ["C", "2i", 0.1795, 0.6259, 0.1495], ["C", "2i", 0.1923, 0.9643, 0.6698], ["C", "2i", 0.2281, 0.5026, 0.592], ["C", "2i", 0.2394, 0.2032, 0.8114], ["C", "2i", 0.2605, 0.1667, 0.9054], ["C", "2i", 0.2828, 0.3255, 0.56], ["C", "2i", 0.4493, 0.9583, 0.7047], ["C", "2i", 0.4669, 0.1215, 0.7471], ["H", "2i", -0.0016, 0.6003, 0.7202], ["H", "2i", 0.0772, 0.9083, 0.4263], ["H", "2i", 0.0464, -0.0081, 0.7276], ["H", "2i", 0.1776, 0.3978, 0.3766], ["H", "2i", 0.1986, 0.8421, 0.6432], ["H", "2i", 0.2103, 0.5847, 0.5324], ["H", "2i", 0.2339, 0.646, 0.3267], ["H", "2i", 0.2459, 0.0446, 0.5302], ["H", "2i", 0.3175, 0.6086, 0.0053], ["H", "2i", 0.3922, 0.5171, 0.6258], ["H", "2i", 0.3671, 0.905, 0.2124], ["H", "2i", 0.436, 0.0858, 0.927], ["H", "2i", 0.4036, 0.0797, 0.3522], ["H", "2i", 0.491, 0.8627, 0.7578], ["H", "2i", 0.4996, 0.2053, 0.6927], ["O", "2i", 0.4457, 0.2558, 0.5], ["N", "2i", 0.1247, 0.2529, 0.6102], ["Br", "2i", 0.0921, 0.1772, 0.0971], ["Br", "2i", 0.4888, 0.4724, 0.1795]], "relaxed_in": "r²SCAN+rVV10", "starting_structure": "a measured one from the Crystallography Open Database"}, "ground_state": {"method": "r²SCAN+rVV10", "program": "dft", "energy_above_hull_meV_per_atom": 197, "magnetic_order": "none"}, "notes_on_the_results": {"notes": ["By Löwdin's projections, Br1's p orbital along the axis of Vzz holds 1.21 electrons, and the two across it 1.94 each on average; Br2's p orbital along the axis of Vzz holds 1.21 electrons, and the two across it 1.93 each on average. These counts move charge from anions to cations, so they compare only between sites with like neighbours, and to about 0.03 electron. In our tests such counts followed large changes of a gradient, but not always those of about 10%.", "Where the asymmetry is near 1, Vzz's sign and axis say little."]}, "run_times": {"this_property": ["r²SCAN+rVV10 single point with electric field gradients (66 atoms, 80 k-points): 59 s on 16 vCPUs (Intel Xeon).", "r²SCAN+rVV10 single point (66 atoms, 80 k-points): 67 s on 16 vCPUs (Intel Xeon).", "Together these used 34 vCPU-minutes."]}}